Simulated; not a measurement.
{"formula": "Ca2Cu4ZnGa3", "space_group": "P-4m2", "property": "optical response and colour of a metal", "method": {"name": "r²SCAN", "program": "dft", "known_error": "In our tests on 21 metals, its reflectance near 633 nm missed the measured one by 4 percentage points in the median, but by 19 to 28 in copper, TiN and AuAl₂, and in an earlier test by 38 in VN."}, "notes": ["The spectrum is that of independent particles, without local fields or spin–orbit coupling. The free electrons' damping isn't calculated, but taken as 0.1 eV. The transitions between bands are smeared by 0.1 eV, and their lifetimes, which would smooth peaks and dips, are left out.", "A reflectance is a flat surface's at normal incidence, and the colour is that of its mirror reflection in daylight. They and ε are means over polarisations. The film is free-standing and has that mean ε, and the sunlight is AM1.5G. The sphere is far smaller than the wavelength, and a value for a range is a mean over photon energy.", "r²SCAN puts the filled d bands of Cu too high, so any transitions from them begin too low, in a true metal by some tenths of an eV.", "The lowest plasmon is taken as the first energy at which ε₁ rises through zero with an ε₂ under 2, or under 5 if that zero is sharp. The strongest peak of energy loss can lie far higher. Over 8 eV ε₁ often grazes zero, so the plasmon can be many eV wide, and another zero could have counted. Its energy hasn't been tested against measurement."], "values": {"unscreened_plasma_energy_of_free_electrons_eV": 6.05, "least_unscreened_plasma_energy_over_polarisations_eV": 5.51, "polarisation_of_plasmon_and_onset": "across c", "lowest_plasmon_eV": 12.71, "interband_onset_eV": null, "reflectance_percent": {"450 nm": 68, "550 nm": 74, "633 nm": 72, "650 nm": 73}, "permittivity_at_633_nm": {"ε1": -14, "ε2": 13}, "interband_ε2": {"0.5 eV": 60, "0.75 eV": 50, "1 eV": 31, "1.25 eV": 26, "1.5 eV": 20, "2 eV": 12, "3 eV": 5.0, "5 eV": 6.0}, "plasmonic_quality_−ε1/ε2_at_633_nm": 1.1, "colour_CIELAB": {"L*": 88, "a*": -3, "b*": 5, "C*": 5}, "sunlight_absorbed_by_an_opaque_piece_percent": 25, "daylight_through_a_10_nm_film_percent": 32, "width_of_hyperbolic_range_eV": 0.0, "absorption_of_a_small_sphere_in_water_um2_per_um3": {"400 to 700 nm": 28, "700 to 1350 nm": 3.4}, "mean_interband_ε2_from_800_to_2500_nm": 36}, "structure": {"cell": {"a": 4.206, "c": 9.851}, "sites": [["Ca", "2g", 0, 0.5, 0.2469], ["Cu", "1a", 0, 0, 0], ["Cu", "1b", 0.5, 0.5, 0], ["Cu", "2g", 0, 0.5, 0.6299], ["Zn", "1c", 0.5, 0.5, 0.5], ["Ga", "1d", 0, 0, 0.5], ["Ga", "2g", 0, 0.5, 0.8757]], "relaxed_in": "r²SCAN", "starting_structure": "a calculated one from the Alexandria database"}, "ground_state": {"method": "r²SCAN", "program": "dft", "energy_above_hull_meV_per_atom": 35, "magnetic_order": "none"}, "notes_on_the_results": {"notes": ["The free electrons' plasma energy is 6.05 eV (6.3 across c and 5.5 along c). The plasmon is given for light polarised across c, where the crystal conducts best. With the transitions between bands, the lowest plasmon lies at 12.71 eV, where that polarisation's ε₁ rises through zero and ε₂, with the free electrons' part, is 0.66.", "Up to 8 eV, the mean ε₂ of the transitions between bands has a local peak of 7.2 at 4.4 eV. For light polarised across c, the ε₂ of the transitions between bands is already over 1 at 0.3 eV, the lowest energy that is looked at, so no onset is given. A clear window, in which it stays under 1 just above the plasmon, is looked for only where the plasmon lies under 5 eV.", "At 633 nm, by axis, ε is −11 + 13i across c and −20 + 11i along c. Depending on the polarisation, it reflects 67% across c and 81% along c, a contrast of 14 points.", "Between 0.5 and 5 eV, a small sphere of it in water absorbs with its most prominent peak at 3.04 eV, where its cross-section for each volume is 70 μm² per μm³ and ε is −3.4 + 3.0i for the polarisation that absorbs most. By 5 eV that cross-section has risen further, to 87. The sphere's plasmon needs ε₁ near −3.5 and a small ε₂.", "From 3.60 eV to 4.30 eV, ε₁ is negative for one polarisation and positive for another. But to count as hyperbolic it has to be larger in size than ε₂ in both, and no such range is 0.05 eV wide. Within that stretch it comes nearest at 3.78 eV, where ε is −1.3 + 5.3i across c and 1.2 + 4.9i along c."]}, "run_times": {"this_property": ["r²SCAN single point with independent-particle optics (10 atoms, 384 k-points, 192-point k-mesh for the optics, 140 bands, k·p interpolation between the k-points): 90 s on 4 vCPUs (AMD EPYC)."]}}